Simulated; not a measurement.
{"material": "amorphous Sb₃₅Ge₇Se₅₈", "nominal_atomic_percent": {"Ge": 7.0, "Sb": 35.0, "Se": 58.0}, "how_its_cells_were_made": "A learned potential (a NEP) cooled 6 melts of about 100 atoms (starting temperature 1200 K) at 0.7 K/ps, under 0.3 GPa, and another, PET-MAD, annealed them. VASP, in r²SCAN+rVV10 without spin, then relaxed each glass's atoms and volume at 0 K. The melts were cooled under a load, which was chosen to bring six trial glasses near their measured densities. So fast a quench leaves more disorder than a real glass has, and the composition may really crystallise or unmix.", "cell": "Number 3 of 6. One cell's values scatter about the glass's.", "atoms_in_the_cell": {"Ge": 7, "Sb": 34, "Se": 57}, "structure": {"method": "A learned potential's quench, last relaxed in r²SCAN+rVV10 by our DFT code.", "cubic_cell_side_angstrom": 14.454, "positions_angstrom": {"Ge": [[6.1, 8.52, 0.25], [0.76, 13.03, 10.79], [8.9, 3.7, 8.53], [12.28, 5.21, 0.13], [12.72, 10.65, 12.64], [0.85, 12.04, 7.02], [12.09, 6.09, 5.86]], "Sb": [[4.28, 6.09, 11.92], [6.41, 3.51, 10.68], [6.42, 13.24, 11.69], [7.43, 14.29, 3.22], [11.85, 5.69, 8.51], [2.48, 1.29, 3.67], [9.71, 1.25, 0.13], [3.64, 0.63, 12.99], [1.07, 1.46, 7.42], [4.68, 11.6, 1.68], [14.05, 3.67, 11.45], [4.54, 8.8, 4.42], [2.66, 5.41, 8.28], [0.38, 9.36, 9.51], [8.95, 6.48, 1.69], [11.81, 12.64, 5.29], [1.64, 3.61, 0.21], [6.07, 2.71, 1.01], [5.62, 4.77, 6.11], [14.21, 9.09, 5.22], [11.4, 0.73, 9.34], [10.56, 8.25, 10.48], [7.98, 10.81, 4.95], [0.42, 6.37, 2.38], [8.87, 12.31, 9.13], [2.53, 9.39, 12.64], [10.19, 9.74, 6.79], [9.16, 3.82, 5.05], [13.4, 11.77, 8.85], [6.12, 13.93, 7.02], [9.0, 10.43, 13.22], [11.52, 12.86, 1.69], [5.12, 6.92, 7.94], [1.08, 12.4, 1.75]], "Se": [[11.3, 10.18, 0.06], [11.1, 10.85, 10.88], [8.7, 13.72, 6.91], [5.31, 9.14, 12.56], [8.71, 2.0, 2.43], [8.71, 14.22, 10.92], [7.58, 5.14, 3.46], [12.35, 1.64, 11.5], [10.83, 2.64, 7.67], [6.68, 6.23, 0.36], [7.82, 9.89, 1.1], [11.53, 4.45, 4.21], [4.82, 0.5, 10.63], [11.25, 0.13, 3.73], [12.45, 5.55, 12.22], [3.48, 3.4, 6.76], [10.65, 7.85, 5.02], [1.08, 8.87, 2.96], [12.68, 8.24, 8.26], [1.31, 0.97, 12.18], [7.5, 1.89, 13.4], [5.41, 0.21, 1.57], [1.85, 6.21, 0.11], [4.18, 8.89, 1.66], [9.08, 3.97, 10.82], [13.19, 0.23, 7.52], [12.65, 7.24, 1.28], [14.0, 8.78, 12.06], [9.1, 13.2, 0.68], [2.57, 13.73, 7.22], [5.69, 11.54, 6.02], [2.87, 3.62, 2.56], [3.79, 6.4, 4.89], [7.07, 8.37, 4.62], [1.12, 0.54, 1.57], [0.31, 1.89, 5.0], [8.89, 7.97, 12.51], [6.14, 1.19, 5.05], [6.34, 6.23, 10.19], [4.39, 3.16, 13.49], [6.42, 11.63, 9.65], [9.97, 4.55, 0.26], [1.85, 9.83, 6.73], [2.97, 12.14, 3.54], [2.5, 7.47, 10.72], [14.43, 6.44, 5.53], [14.37, 12.28, 4.77], [8.85, 5.57, 7.04], [14.04, 4.32, 8.93], [13.5, 3.45, 1.09], [2.93, 12.01, 14.29], [8.71, 8.75, 8.67], [11.23, 10.91, 3.35], [13.91, 12.65, 12.92], [6.75, 2.71, 8.19], [3.36, 4.07, 10.42], [2.58, 11.18, 10.77]]}}, "density": {"method": "The volume that VASP's r²SCAN+rVV10 gave after the learned potential's quench.", "known_error": "It was about 4% under the measured density in 32 chalcogenide glasses and films.", "g_per_cm3": 5.03}, "thermal_conductivity": {"method": "Calculated by the harmonic theory of Allen and Feldman, in r²SCAN+rVV10 without spin, by our plane-wave PAW DFT code. That relaxed the cell's atoms again at its volume, to 0.003 eV/Å, and found its force constants by perturbation theory, at 300 eV and Γ. They were interpolated to 4×4×4 wavevectors, with the long-ranged forces of the Born charges. A mode's diffusivity sums its couplings to the others by the heat flux, and we gave that sum's delta function a Gaussian's standard deviation of 0.35 meV, which is four spacings of the lower half of the modes. The modes have Bose–Einstein statistics, and the structure is frozen at every temperature. Anharmonicity, the long free paths of sound waves, any electrons' heat and a film's interfaces are left out.", "known_error": "It usually reads low, and it failed its check on changes. For about 35 chalcogenide glasses and films at room temperature, it gave a median of about 0.75 of the measured value, and 0.6 to 1.15 for eight in ten. Most bulk selenides read about 0.7, as did Ge₂Sb₂Te₅, the best-measured film, while one laboratory's films and two Te-rich glasses mostly read high. It followed the changes among bulk Ge–Ga–Se glasses, but among like tellurides it did worse than assuming none. Other temperatures are unchecked, and many such glasses soften or crystallise below 600 K.", "at_300_k_w_per_m_k": 0.152, "along_x_y_and_z_at_300_k_w_per_m_k": [0.144, 0.149, 0.163], "by_temperature_w_per_m_k": {"100 K": 0.137, "150 K": 0.146, "200 K": 0.149, "250 K": 0.151, "300 K": 0.152, "400 K": 0.153, "500 K": 0.154, "600 K": 0.154}}, "dielectric_response": {"method": "Perturbation theory in r²SCAN+rVV10 by our DFT code, on one shifted k-point, with the ions' part from the harmonic modes at Γ. One soft mode can dominate that part in a cell.", "known_error": "These weren't checked against measurements, and defect levels in a quenched cell's gap can inflate them. In 99 chalcogenide cells the electronic constant was a median 6% above that of a method in VASP, and the static one 9%. In this cell, the program warned that the k-points may be too few for this response.", "electronic_dielectric_constant": 10.6, "static_dielectric_constant": 20.9, "mean_born_charges_e": {"Ge": 2.64, "Sb": 2.73, "Se": -1.95}}, "run_times": ["r²SCAN+rVV10 relaxation, perturbation theory with a field and Allen–Feldman sums in our DFT code (98 atoms): 1,130 s on 16 vCPUs (AMD EPYC)."]}